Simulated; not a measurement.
{"formula": "Ba2Ni2Ga", "space_group": "C2/c", "property": "orbital make-up of the electronic states", "method": {"name": "r²SCAN, with Löwdin's projections of the states", "program": "our DFT code", "known_error": "In our tests on 61 crystals, our DFT code and VASP agreed within 0.05 eV on a centre and 1 point on a share nine times in ten, but another choice of orbitals often changes a share by 10 to 60% of itself, and typically moves a centre by 0.1 eV, or by 0.3 for an early metal's d and 0.7 for a metal's p."}, "notes": ["Our DFT code projects the states on free atoms' orbitals, made orthogonal by Löwdin's method, and our own script averages over energy, so counts and shares are approximate.", "A shell's centre is the mean energy of the middle 80% of its filled states, over all its element's atoms, and its marks are the means around their 10% and 90% points. Its count includes its share of the bonds, so a formally empty shell has one too.", "Energies are from the Fermi level, and states are counted down to −12 eV, or −17 for Ba 5p, Ga 4s and Ga 4p. A shell may have gaps between its marks, so its centre is a mean and needn't be a level. Weight in a distant band can pull a mark far out, and the centre too.", "Densities of states are of both spins, and are converged to about 5%, except beside narrow peaks and in dips. Those at the Fermi level are averaged over about 0.1 eV, so beside a steep edge they take in its tail.", "The rest of the states lies in shells that aren't named, such as most elements' outer s, or in no orbital, as between the atoms. Most metals' empty p shells aren't projected on, so their neighbours' counts and shares take in part of that weight.", "The empty d shell of Ba is projected on for the shares, and not for the counts.", "The d shell of Ba is wide enough to take in part of the neighbours' states, so its weight at the Fermi level can be too high.", "These states are calculated without spin–orbit coupling, which would split Ba 5p."], "caution": "The crystal's structure or ground state is in some doubt; see the notes after the results.", "values": {"filled_shells": {"Ba 5p": {"electrons_per_atom": 6.0, "centre_eV": -13.92, "lower_mark_eV": -14.4, "upper_mark_eV": -13.5}, "Ni 3d": {"electrons_per_atom": 9.0, "centre_eV": -1.46, "lower_mark_eV": -2.4, "upper_mark_eV": -0.8}, "Ga 4s": {"electrons_per_atom": 1.5, "centre_eV": -6.45, "lower_mark_eV": -7.3, "upper_mark_eV": -2.4}, "Ga 4p": {"electrons_per_atom": 2.9, "centre_eV": -2.21, "lower_mark_eV": -5.2, "upper_mark_eV": -0.3}}, "states_at_the_fermi_level_per_eV_per_atom": 0.48, "mean_states_per_eV_per_atom_in_ranges_from_the_fermi_level": {"−1.5 to 0 eV": 1.73, "−0.3 to 0 eV": 0.67, "0 to 0.3 eV": 0.56, "0 to 1.5 eV": 0.75}, "shares_at_the_fermi_level_percent": {"Ni 3d": 38, "Ba 5d": 28, "Ga 4p": 20, "Ga 4s": 1, "the rest": 13}, "states_at_the_fermi_level_per_eV_per_atom_of_its_element": {"Ba 5d": 0.34, "Ni 3d": 0.45, "Ga 4s": 0.032, "Ga 4p": 0.48}}, "structure": {"cell": {"a": 10.598, "b": 6.116, "c": 8.034, "beta": 103.1}, "sites": [["Ba", "8f", 0.1558, 0.1153, 0.1571], ["Ni", "8f", 0.0982, 0.3974, 0.5063], ["Ga", "4e", 0, 0.6046, 0.25]], "relaxed_in": "r²SCAN", "starting_structure": "a guess, made by putting other elements into a known structure and scaling its cell"}, "ground_state": {"method": "r²SCAN", "program": "our DFT code", "energy_above_hull_meV_per_atom": 121, "magnetic_order": "none"}, "notes_on_the_results": {"notes": ["Within 1.5 eV of the Fermi level the density of states, per eV and atom and averaged over about 0.1 eV, is highest (3.58) at −1.05 eV. It stays above half of that from −1.78 to −0.88 eV, which reaches beyond those 1.5 eV. Within 1.5 eV of the Fermi level it is lowest (0.45) at +0.05 eV.", "The remaining notes are on the crystal's structure and ground state.", "The crystal's relaxation moved far from the starting structure.", "The crystal lies 121 meV per atom above another structure of this formula, one from Alexandria in space group R-3m."]}, "run_times": {"this_property": ["Our DFT code, r²SCAN single point with density of states, 2 runs (10 atoms, 245 k-points, 1,521-point k-mesh for the density of states): 55 to 77 s each on 16 vCPUs.", "Of these, the runs added for the analysis of the shells (methods run: r²SCAN) used 15 vCPU-minutes.", "Of these, the runs added for the analysis of the Fermi level (methods run: r²SCAN) used 21 vCPU-minutes.", "A calculation may also rest on runs that weren't added for it."]}}